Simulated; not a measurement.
{"formula": "LaTaO4", "space_group": "P2_1/c", "property": "Seebeck coefficient against doping and temperature", "of": {"carriers": "holes"}, "method": {"name": "Boltzmann equation at a constant relaxation time, on HSE06's bands with spin–orbit coupling, as our own script fitted them to its levels and r²SCAN's", "program": "The DFT code and BoltzTraP2 26.3.1"}, "notes": ["BoltzTraP2 interpolated the bands from 334 k-points that symmetry leaves distinct, and misses further points near the edges by about 2 meV.", "Each mass is that of one parabolic band with as many holes and the same conductivity or Seebeck coefficient.", "The values without an axis are for grains of all orientations side by side. In so low a symmetry the axes are the conductivity's principal ones, which are found anew at each doping and temperature.", "While one sign of carrier conducts, the coefficient depends on how the relaxation time changes with energy, and not on its length. The second set of values has scattering in proportion to the density of states, which in doped crystals missed measurements by more, nearly always falling short, and sometimes had the wrong sign.", "Doping only moves the Fermi level in the static crystal's bands, which is crude at 10²¹ per cm³. Phonon drag and polarons are left out, and whether the crystal can be so doped or so heated isn't calculated.", "The remaining notes are on the crystal's structure and ground state.", "In a wide-gap oxide of Ti, V, Nb, Ta, Mo or W, the gap in r²SCAN is typically 0 to 15% below the measured edge of absorption, by our tests."], "caution": "Some of these results are doubtful; see the notes after them.", "structure": {"cell": {"a": 7.67, "b": 5.576, "c": 7.822, "beta": 101.4}, "sites": [["La", "4e", 0.1552, 0.2275, 0.4027], ["Ta", "4e", 0.3329, 0.7344, 0.197], ["O", "4e", 0.1183, 0.5171, 0.1686], ["O", "4e", 0.1649, -0.01, 0.1368], ["O", "4e", 0.332, 0.6662, 0.9479], ["O", "4e", 0.4474, 0.083, 0.7894]], "relaxed_in": "r²SCAN", "starting_structure": "a measured one from the Crystallography Open Database"}, "values": {"net_doping_per_cm3": [1e+18, 1e+19, 1e+20, 1e+21], "seebeck_coefficient_microvolt_per_K": {"300 K": [694, 496, 306, 151], "600 K": [811, 612, 415, 225], "900 K": [855, 656, 458, 262]}, "seebeck_coefficient_with_scattering_by_density_of_states_microvolt_per_K": {"300 K": [587, 389, 197, 44], "600 K": [719, 521, 324, 143], "900 K": [787, 589, 391, 201]}, "seebeck_coefficient_by_axis_microvolt_per_K": {"best conducting": {"300 K": [689, 492, 301, 154], "600 K": [832, 634, 437, 249], "900 K": [874, 675, 477, 279]}, "second": {"300 K": [673, 475, 283, 170], "600 K": [802, 604, 406, 209], "900 K": [840, 642, 443, 247]}, "third": {"300 K": [729, 531, 340, 129], "600 K": [789, 590, 393, 204], "900 K": [839, 640, 442, 247]}}, "conductivity_over_relaxation_time_1e18_per_ohm_m_s": {"300 K": [0.008, 0.079, 0.76, 5.7], "600 K": [0.0045, 0.045, 0.44, 4.0], "900 K": [0.0033, 0.033, 0.33, 3.1]}, "conductivity_over_relaxation_time_by_axis_1e18_per_ohm_m_s": {"best conducting": {"300 K": [0.0094, 0.093, 0.89, 6.9], "600 K": [0.0055, 0.055, 0.54, 5.2], "900 K": [0.0045, 0.045, 0.44, 4.3]}, "second": {"300 K": [0.0082, 0.081, 0.77, 5.2], "600 K": [0.0041, 0.041, 0.4, 3.6], "900 K": [0.0028, 0.028, 0.28, 2.6]}, "third": {"300 K": [0.0063, 0.062, 0.61, 5.2], "600 K": [0.0038, 0.038, 0.38, 3.2], "900 K": [0.0026, 0.026, 0.25, 2.3]}}, "fermi_level_below_the_valence_band_top_eV": {"300 K": [-0.14, -0.08, -0.02, 0.05], "600 K": [-0.37, -0.25, -0.13, 0.0], "900 K": [-0.61, -0.43, -0.25, -0.07]}, "conductivity_mass_in_electron_masses": {"300 K": [3.5, 3.6, 3.7, 4.9], "600 K": [6.3, 6.3, 6.4, 7.1], "900 K": [8.6, 8.6, 8.7, 9.1]}, "seebeck_mass_in_electron_masses": {"300 K": [4.7, 4.8, 4.9, 6.2], "600 K": [5.8, 5.8, 5.9, 5.9], "900 K": [5.5, 5.5, 5.5, 5.4]}, "highest_power_factor_over_relaxation_time_1e10_W_per_m_K2_s": {"300 K": 13, "600 K": 20, "900 K": 21}, "doping_at_that_power_factor_per_cm3": {"300 K": 1e+21, "600 K": 1e+21, "900 K": 1e+21}, "seebeck_coefficient_at_that_power_factor_microvolt_per_K": {"300 K": 151, "600 K": 225, "900 K": 262}, "gap_of_these_bands_eV": 5.02}, "ground_state": {"method": "r²SCAN", "program": "dft", "energy_above_hull_meV_per_atom": 0, "magnetic_order": "none"}, "notes_on_the_results": {"notes": ["The bands are r²SCAN's, corrected by a fit to HSE06's own levels at 36 k-points. Near the edges the fit misses a point that is left out of it by about 3 meV, on average.", "The bands have a gap of 5.02 eV, against a gap of 3.93 eV in r²SCAN with spin–orbit coupling. HSE06 places f bands only roughly, so these results would be unreliable if the narrow f bands of La lay near a band edge, which this calculation doesn't tell.", "Within 0.3 eV of their top, the valence bands have maxima at a point near k = (0.33, 0, −0.4) (2 valleys), at a point near k = (0.15, 0.5, 0.42) (2 valleys, 0.10 eV lower), at the zone-boundary point k = (0, 0.5, 0) (one valley, 0.10 eV lower), at the zone-boundary point k = (0, 0.5, 0.5) (one valley, 0.15 eV lower) and further off at other points. Here k is in the reciprocal axes of the conventional cell. Valleys with a barrier of under 15 meV between them count as one.", "The highest power factor is sought among the dopings of 10¹⁷ to 10²¹ per cm³ that give the coefficient the carriers' own sign, and leave the Fermi level within 0.5 eV of the gap. At 300, 600 and 900 K it is still rising at one of those limits."], "on_the_method": {"known_error": "In our only tests with gaps over 1 eV in r²SCAN, on three oxides and TiCoSb, whose gaps reach 2.2 eV, it fell short of all 14 measured coefficients, typically by a third."}}, "run_times": {"this_property": ["r²SCAN+SOC single point with band energies, 9 runs (24 atoms, 32 k-points): from 26 s (bands at 15 k-points) to 72 s (bands at 70 k-points) on 16 vCPUs, summing to 6.7 min.", "Gaussian-process model of a hybrid's correction to the bands, 3 runs: 2 to 3 s each on 4 vCPUs (Intel Xeon), summing to 7 s.", "HSE06+SOC single point with band energies, 3 runs (24 atoms, 12 k-points, light settings): from 93 s (bands at 9 k-points) to 2.2 min (bands at 12 k-points) on 32 vCPUs (AMD EPYC), summing to 5.6 min.", "BoltzTraP2, band interpolation and Boltzmann transport (24 atoms, 22 bands, 334 irreducible k-points): 6 s on 4 vCPUs (Intel Xeon).", "BoltzTraP2, band interpolation and search for valleys (24 atoms, 22 bands, 334 irreducible k-points): 3 s on 4 vCPUs (Intel Xeon).", "Together these used 4.8 vCPU-hours."]}}